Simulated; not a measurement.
{"formula": "Ac3NpN4", "space_group": "Pmn2_1", "property": "orbital make-up of the electronic states", "method": {"name": "r²SCAN, with Löwdin's projections of the states", "program": "our DFT code", "known_error": "In our tests on 61 crystals, our DFT code and VASP agreed within 0.05 eV on a centre and 1 point on a share nine times in ten, but another choice of orbitals often changes a share by 10 to 60% of itself, and typically moves a centre by 0.1 eV, or by 0.3 for an early metal's d and 0.7 for a metal's p."}, "notes": ["Our DFT code projects the states on free atoms' orbitals, made orthogonal by Löwdin's method, and our own script averages over energy, so counts and shares are approximate.", "A shell's centre is the mean energy of the middle 80% of its filled states, over all its element's atoms, and its marks are the means around their 10% and 90% points. Its count includes its share of the bonds, so a formally empty shell has one too.", "What a shell has below the lowest energy that is counted, as in the 2s bands of N, O and F, is left out, so its count can be short.", "Energies are from the Fermi level, and states are counted down to −12 eV. A shell may have gaps between its marks, so its centre is a mean and needn't be a level. Weight in a distant band can pull a mark far out, and the centre too.", "In reality the 5f states of Np are much changed by spin–orbit coupling and by correlation, which are left out, so their figures are only a rough guide.", "Densities of states are of both spins, and are converged to about 5%, except beside narrow peaks and in dips. Those at the Fermi level are averaged over about 0.1 eV, so beside a steep edge they take in its tail.", "The rest of the states lies in shells that aren't named, such as most elements' outer s, or in no orbital, as between the atoms. Most metals' empty p shells aren't projected on, so their neighbours' counts and shares take in part of that weight.", "The d shells of Ac and Np are wide enough to take in part of the neighbours' states, so their weight in the filled states and at the Fermi level can be too high.", "The f shell of Ac is empty in the free atom, so its count is mixed in from other states, and its weight in the filled states and at the Fermi level depends much on the projection.", "The remaining notes are on the crystal's structure and ground state.", "A partly filled 5f shell has several states in r²SCAN, and a calculation can end in one that is up to 0.1 eV per atom above the lowest, with another gap and another ranking of the magnetic orders. In our tests, r²SCAN's volumes for metals with moments on uranium, plutonium or americium ran from 6% too small to 15% too large.", "The ground state's moments on neptunium are the spins alone, without the orbital moments that spin–orbit coupling brings. The real moments on neptunium, and their order, may be quite different, and in many such metals they vanish.", "DFT can miss strong correlation in the 5f bands of neptunium, so the real states at the Fermi level may be quite different.", "r²SCAN can give a metal moments that are too large, or that the real one lacks, and can choose the wrong order."], "caution": "Some of these results are doubtful; see the notes after them.", "structure": {"cell": {"a": 8.286, "b": 7.145, "c": 6.281}, "sites": [["Ac", "2a", 0, 0.1524, 0], ["Ac", "4b", 0.2506, 0.672, 0.0006], ["Np", "2a", 0, 0.8254, 0.5022], ["N", "2a", 0, 0.1375, 0.4115], ["N", "2a", 0, 0.8254, 0.8544], ["N", "4b", 0.237, 0.6758, 0.4126]], "relaxed_in": "r²SCAN", "starting_structure": "a calculated one from the Alexandria database"}, "values": {"filled_shells": {"Ac 6d": {"electrons_per_atom": 1.4, "centre_eV": -3.02, "lower_mark_eV": -3.9, "upper_mark_eV": -1.7}, "Ac 5f": {"electrons_per_atom": 0.3, "centre_eV": -2.81, "lower_mark_eV": -3.7, "upper_mark_eV": -1.4}, "Np 6d": {"electrons_per_atom": 1.8, "centre_eV": -3.09, "lower_mark_eV": -3.9, "upper_mark_eV": -1.0}, "Np 5f": {"electrons_per_atom": 4.0, "centre_eV": -0.61, "lower_mark_eV": -2.7, "upper_mark_eV": -0.1}, "N 2p": {"electrons_per_atom": 3.8, "centre_eV": -2.86, "lower_mark_eV": -3.8, "upper_mark_eV": -1.9}}, "states_at_the_fermi_level_per_eV_per_atom": 0.13, "mean_states_per_eV_per_atom_in_ranges_from_the_fermi_level": {"−1.5 to 0 eV": 0.37, "−0.3 to 0 eV": 1.05, "0 to 0.3 eV": 0.04, "0 to 1.5 eV": 0.43}, "shares_at_the_fermi_level_percent": {"Np 5f": 77, "Np 6d": 8, "Ac 6d": 5, "N 2p": 2, "Ac 5f": 2, "the rest": 5}, "states_at_the_fermi_level_per_eV_per_atom_of_its_element": {"Ac 6d": 0.017, "Ac 5f": 0.007, "Np 6d": 0.085, "Np 5f": 0.81, "N 2p": 0.006}}, "ground_state": {"method": "r²SCAN", "program": "our DFT code", "energy_above_hull_meV_per_atom": 3, "magnetic_order": "antiferromagnetic", "kind_of_order_is_decided_in_this_method": false}, "notes_on_the_results": {"notes": ["Averaged over about 0.1 eV, the curve that gives the ranges' means has 0.278 at its own Fermi level, so the figures at the Fermi level depend much on how the states are smeared and sampled.", "Within 1.5 eV of the Fermi level the density of states, per eV and atom and averaged over about 0.1 eV, is highest (1.44) at the upper end of that range. Unaveraged, it is under 0.002, as in a gap or a very light band, from about −0.82 to −0.37 eV.", "The remaining notes are on the crystal's structure and ground state.", "The magnetic order is undecided, since the lowest states are too close to rank with confidence.", "The ground state's bands, in r²SCAN, touch or overlap only slightly, and that functional can close a real gap.", "Spin–orbit coupling takes the ground state's density of states at the Fermi level from 0.13 to 0.32 per eV per atom."]}, "run_times": {"this_property": ["Our DFT code, r²SCAN single point with density of states (32 atoms, 90 k-points, 440-point k-mesh for the density of states, spin-polarised): 24 min on 16 vCPUs (Intel Xeon)."]}}